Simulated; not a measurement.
{"formula": "SnMo6Te6", "space_group": "C2/m", "property": "band gap", "method": {"name": "HSE06, without phonons or spin–orbit coupling, but for the values that name the coupling", "program": "dft", "known_error": "In our tests HSE06 closed several narrow gaps, of up to 0.3 eV, and an optical one of 0.75 eV. A zero can also be false where the real crystal has a lower symmetry."}, "notes": ["The calculation keeps the crystal's symmetry, so it could miss a gap that needs orbitals or charges to order, or atoms to pair."], "caution": "The crystal's structure or ground state is in some doubt; see the notes after the results.", "values": {"band_gap_eV": 0.0, "band_gap_with_spin_orbit_eV": 0.0}, "structure": {"cell": {"a": 17.893, "b": 4.557, "c": 9.273, "beta": 115.29}, "sites": [["Sn", "2a", 0, 0, 0], ["Mo", "4i", 0.1585, 0, 0.3901], ["Mo", "4i", 0.2808, 0, 0.6821], ["Mo", "4i", 0.3123, 0, 0.429], ["Te", "4i", 0.1175, 0, 0.6496], ["Te", "4i", 0.1901, 0, 0.1105], ["Te", "4i", 0.4527, 0, 0.7292]], "relaxed_in": "r²SCAN+rVV10", "starting_structure": "a guess, made by putting other elements into another crystal's structure, and relaxing or resizing it with learned potentials"}, "ground_state": {"method": "r²SCAN+rVV10", "program": "dft", "energy_above_hull_meV_per_atom": 12, "band_gap_eV": 0.0, "band_gap_with_spin_orbit_eV": 0.0, "magnetic_order": "none"}, "notes_on_the_results": {"notes": ["The valence and conduction bands overlap, by at least 0.09 eV.", "When HSE06 is made self-consistent with spin–orbit coupling, any gap is still under 0.05 eV.", "The remaining notes are on the crystal's structure and ground state.", "The ground state's bands, in r²SCAN+rVV10, touch or overlap only slightly, and that functional can close a real gap."]}, "run_times": {"this_property": ["HSE06 single point with band energies (13 atoms, 48 k-points, bands at 6 k-points): 45 s on 16 vCPUs (AMD EPYC).", "HSE06 single point (13 atoms, 48 k-points): 45 s on 16 vCPUs (AMD EPYC).", "HSE06+SOC single point with band energies (13 atoms, 48 k-points, bands at 2 k-points): 7.6 min on 16 vCPUs (AMD EPYC).", "Together these used 2.4 vCPU-hours."]}}